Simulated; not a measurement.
{"molecule": "Ru(CNMe)", "what": "How (methyl isocyanide)ruthenium ionises, takes up an electron and breaks into ions, in the gas", "formula": "C2H3NRu", "ligands": {"CNMe": "methyl isocyanide"}, "about": "Each species is calculated as one molecule in vacuum, in its lowest form found. Molecules are chosen to fill series, and some have never been made.", "series": ["The ions of M(CNMe), in the gas", "The ions of RuL (L neutral), in the gas", "The ions of Ru(CO)ₙ(CNMe), in the gas", "Ions by the loss of CNMe from M(CNMe), in the gas", "Ions by the loss of L from RuL (L neutral), in the gas", "Ions by the loss of CNMe from Ru(CO)ₙ(CNMe), in the gas"], "method": {"program": "PySCF 2.15.1, with density fitting. Our own code converges most of its orbitals, by direct minimisation, moves the atoms, and does some of its sums in a faster order.", "structures": "Relaxed in ωB97X-D3(BJ) and def2-TZVP (def2-SVP on C and H past 12 atoms), with core potentials beyond Kr, and with diffuse s and p functions for an anion. Differences of its forces gave the harmonic vibrations. Hirshfeld's charges and spins rest on spherical, spin-restricted Hartree–Fock atoms in their ground configurations, with fractional fillings.", "search": "A neutral's shapes, conformers and spins were searched with the learned potential OrbMol-v2, and then with DFT. Each ion was relaxed in its likely spins, first in def2-SVP, from the neutral's structure, from forms that the potential proposed and, with up to 8 atoms, from stretched and bent ones. It's the lowest form that any start reached, even if its bonds changed. Other isomers weren't searched for, and may lie lower.", "energies": "Differences of single points on those structures, with all electrons and scalar relativity (X2C), in x2c-TZVPPall with diffuse s, p and d functions (on H, x2c-TZVPall with a diffuse s). Each electronic state is the lowest found in ωB97X-D3(BJ), and the other methods start from it. Open shells are unrestricted, and so is a singlet where that was found to lower it. The main method is ωB97M-V, whose VV10 term is added after convergence, and B2GP-PLYP is a double hybrid. Each species has the spin that is lowest in ωB97M-V, unless all three other functionals put another lower. PBE0, and r²SCAN more so, tend to spread a hole or an extra electron too widely, which makes such ions too stable. An anion counts only if it holds its electron, in ωB97M-V and at its own structure, since the energy of one that doesn't depends on the basis.", "CCSD(T)": "On BHandHLYP's determinant of the same state, in x2c-QZVPPall with diffuse s to f functions (on H, x2c-TZVPPall with diffuse s and p). The empty orbitals are cut to the natural ones with fillings over about 10⁻⁴, and MP2 adds the rest. The valence is correlated, with the outer core of groups 1 to 12 and the filled d shell of groups 13 and 14. It isn't extrapolated to a complete basis.", "shared_terms": "Every method's value includes the same spin–orbit shift, from two-component X2C with Boettger's screening, in a split-valence basis, with 30% exact and 70% non-collinear Slater exchange, whose spin part is scaled where a transition metal's spin would otherwise change. In tests that scaling itself lowered a state by up to 0.14 eV (2% of an ionisation energy), and which states had it isn't recorded. The shift can also miss much of a degenerate level's lowering, which matters most in small radicals of heavy metals. Adiabatic values and thresholds are for 0 K, with the same unscaled zero-point energies. Vertical ones have none. An affinity is positive where the anion lies below the neutral.", "neutrals_whose_search_was_refined_in_PBE0-D3(BJ)_in_dft": ["CNMe"]}, "checks_against_measurements": ["On 24 measured vertical ionisation energies of transition metals' compounds (d⁰ and d¹⁰ halides and oxides, metallocenes and two carbonyls), ωB97M-V is off by a mean of 0.22 eV (2.3%), which passes the limit of 5% that was set beforehand, as do its trends. It had no case like this one, so this counts as unchecked.", "On 23 measured adiabatic ionisation energies of transition metals' compounds (small oxides, carbonyls, Cp compounds and three monofluorides), ωB97M-V is off by a mean of 0.22 eV (2.9%), which passes the limit of 5% that was set beforehand, as do its trends. It had no case like this one, so this counts as unchecked.", "On 36 measured adiabatic electron affinities of transition metals' compounds (mostly oxides and carbonyls, with only two halides), ωB97M-V is off by a mean of 0.20 eV (9.8%), which passes the limit of 12% that was set beforehand, as do its trends. It had no case like this one, so this counts as unchecked.", "On 14 measured vertical detachment energies (two thirds of them of metal halides' closed-shell anions), ωB97M-V is off by a mean of 0.13 eV (2.7%), but that is too few to judge. It gave no value for 1 more. Its mean signed error is -2.0%, and its largest is 0.22 eV. Its differences between related molecules are 17% off, and 5 of the 5 that are clearly not zero have the right sign. The other methods' mean errors are PBE0-D3(BJ) 11.1% on 14, r²SCAN-D4 15.0% on 14, B2GP-PLYP-D3(BJ) 5.4% on 14, CCSD(T) 1.2% on 14.", "On 16 measured thresholds of dissociative ionisation (of halomethanes, three hydrides and three carbonyls), ωB97M-V is off by a mean of 0.25 eV (2.1%), which passes the limit of 3% that was set beforehand, as do its trends. It had no case like this one, so this counts as unchecked.", "Vertical affinities and the other thresholds have no check of their own."], "check_of_the_search": "120 of these molecules, of up to 25 atoms, were drawn at random and calculated again from other starts, with twice the search. Of 63 main-group ones, 59 kept their ionisation energies and adiabatic affinity within 0.05 eV (about 0.5% of an ionisation energy), and in 1 a value changed by over 0.2 eV or only one search found the ion. Of 57 with a transition metal, 54 kept their ionisation energies and adiabatic affinity within 0.05 eV (about 0.5% of an ionisation energy), and in none a value changed by over 0.2 eV or only one search found the ion.", "check_in_a_second_code": "Psi4 1.11 repeated ωB97M-V's single points for 56 small molecules drawn at random, from its own first guess and with no search for the electronic state. Of 99 adiabatic ionisation energies and affinities, 88 agree within 0.02 eV (about 0.2% of an ionisation energy, or 1% of an affinity), and 9 differ by over 0.1 eV. In 8 of those Psi4's total energies are the higher, as they would be if it stopped in a higher state. The median difference is 0.3 meV. ", "doubts": ["One determinant may give only part of the spin–orbit lowering of the free Ru, so thresholds that produce it may be too high.", "One determinant may give only part of the spin–orbit lowering of the free Ru⁺, so thresholds that produce it may be too high.", "One determinant may give only part of the spin–orbit lowering of the free Ru⁻, so thresholds that produce it may be too high.", "Some of these results are doubtful; see the notes after them."], "ionisation": {"vertical_ionisation_energy": {"eV": {"ωB97M-V": 6.33, "PBE0-D3(BJ)": 6.4, "r²SCAN-D4": 6.54, "B2GP-PLYP-D3(BJ)": 6.49, "CCSD(T)": 6.35}, "agreement": "They agree on its sign, and span 0.21 eV (3% of ωB97M-V's).", "of_which_eV": {"spin–orbit": 0.02}}, "adiabatic_ionisation_energy": {"eV": {"ωB97M-V": 6.1, "PBE0-D3(BJ)": 6.3, "r²SCAN-D4": 6.52, "B2GP-PLYP-D3(BJ)": 6.37, "CCSD(T)": 6.24}, "agreement": "They agree on its sign, and span 0.42 eV (7% of ωB97M-V's).", "of_which_eV": {"zero-point": 0.03, "spin–orbit": 0.01}}, "the_ion's_relaxation_from_the_neutral's_structure_in_ωB97M-V_eV": -0.26, "the_orbital_that_is_emptied_in_ωB97M-V": {"percent_on": {"Ru 4d": 100}, "rms_radius_Å": 1.1, "without_that_electron_it_is_a": "quartet"}}, "attachment": {"vertical_electron_affinity": {"eV": {"ωB97M-V": 0.29, "PBE0-D3(BJ)": 0.4, "r²SCAN-D4": 0.57, "B2GP-PLYP-D3(BJ)": 0.38, "CCSD(T)": 0.63}, "agreement": "They agree on its sign, and span 0.34 eV (117% of ωB97M-V's).", "of_which_eV": {"spin–orbit": 0.01}}, "adiabatic_electron_affinity": {"eV": {"ωB97M-V": 0.65, "PBE0-D3(BJ)": 0.77, "r²SCAN-D4": 1.01, "B2GP-PLYP-D3(BJ)": 0.7, "CCSD(T)": 1.16}, "agreement": "They agree on its sign, and span 0.51 eV (78% of ωB97M-V's).", "of_which_eV": {"zero-point": 0.01, "spin–orbit": 0.01}}, "anion's_vertical_detachment_energy": {"eV": {"ωB97M-V": 0.91, "PBE0-D3(BJ)": 0.95, "r²SCAN-D4": 1.09, "B2GP-PLYP-D3(BJ)": 0.85, "CCSD(T)": 1.26}, "agreement": "They agree on its sign, and span 0.41 eV (45% of ωB97M-V's).", "of_which_eV": {"spin–orbit": 0.01}}, "the_ion's_relaxation_from_the_neutral's_structure_in_ωB97M-V_eV": -0.36, "the_extra_electron's_orbital_in_the_relaxed_anion_in_ωB97M-V": {"percent_on": {"Ru 5s": 74, "Ru 4d": 23}, "rms_radius_Å": 2.3, "without_that_electron_it_is_a": "triplet"}}, "breaking": {"a_threshold_is": "The least energy that an electron has to bring, for two parts at rest in their lowest forms. An ion can appear later than that, since no barrier or rate of breaking is calculated, and attachment happens only at the molecule's resonances, which aren't calculated either. A negative threshold means that the step gives out energy. To break a bond into neutrals or an ion pair, an electron usually has to excite the molecule first, which can take several eV more than the energy given. Only the breaks that are listed were calculated, and another, such as one within a ligand or the loss of H2 or HX, may need less.", "breaks": [{"parts": [{"species": "Ru", "name": "ruthenium atom", "spins": {"Ru": "quintet", "Ru⁺": "quartet", "Ru⁻": "quartet"}, "in_ωB97M-V_eV": {"adiabatic ionisation energy": 6.88, "adiabatic electron affinity": 0.95}}, {"species": "CNMe", "name": "methyl isocyanide", "spins": {"CNMe": "singlet", "CNMe⁺": "doublet", "CNMe⁻": "doublet"}, "in_ωB97M-V_eV": {"adiabatic ionisation energy": 11.43, "adiabatic electron affinity, to CNMe⁻ (as loosely held pieces)": -0.23}, "notes": ["CNMe⁻ has 1 stretched or broken N–C bond (3.40 Å). Without the long bond, its pieces are CN (Hirshfeld charge -0.92) and CH3 (Hirshfeld charge -0.08).", "In the search's def2-SVP, the lowest form with the neutral's bonds is a doublet 0.9 eV higher, which may not be a minimum."]}], "thresholds": [{"bond dissociation energy at 0 K": "Ru(CNMe) → Ru + CNMe", "eV": {"ωB97M-V": 1.74, "PBE0-D3(BJ)": 1.93, "r²SCAN-D4": 2.19, "B2GP-PLYP-D3(BJ)": 1.99, "CCSD(T)": 1.76}, "agreement": "They agree on its sign, and span 0.45 eV (26% of ωB97M-V's).", "of_which_eV": {"zero-point": -0.02, "spin–orbit": 0.0}}, {"dissociative ionisation": "e⁻ + Ru(CNMe) → Ru⁺ + CNMe + 2 e⁻", "eV": {"ωB97M-V": 8.62, "PBE0-D3(BJ)": 9.25, "r²SCAN-D4": 9.7, "B2GP-PLYP-D3(BJ)": 9.15, "CCSD(T)": 8.98}, "agreement": "They agree on its sign, and span 1.08 eV (13% of ωB97M-V's).", "of_which_eV": {"zero-point": -0.02, "spin–orbit": -0.15}, "dissociation_energy_of_Ru(CNMe)⁺_into_these_in_ωB97M-V_eV": 2.52}, {"dissociative ionisation": "e⁻ + Ru(CNMe) → Ru + CNMe⁺ + 2 e⁻", "eV": {"ωB97M-V": 13.17, "PBE0-D3(BJ)": 13.12, "r²SCAN-D4": 13.25, "B2GP-PLYP-D3(BJ)": 13.26, "CCSD(T)": 13.02}, "agreement": "They agree on its sign, and span 0.24 eV (2% of ωB97M-V's).", "of_which_eV": {"zero-point": -0.02, "spin–orbit": 0.0}, "dissociation_energy_of_Ru(CNMe)⁺_into_these_in_ωB97M-V_eV": 7.08}, {"dissociative attachment": "e⁻ + Ru(CNMe) → Ru⁻ + CNMe", "eV": {"ωB97M-V": 0.79, "PBE0-D3(BJ)": 1.16, "r²SCAN-D4": 1.35, "B2GP-PLYP-D3(BJ)": 1.13, "CCSD(T)": 0.74}, "agreement": "They agree on its sign, and span 0.61 eV (77% of ωB97M-V's).", "of_which_eV": {"zero-point": -0.02, "spin–orbit": -0.01}, "dissociation_energy_of_Ru(CNMe)⁻_into_these_in_ωB97M-V_eV": 1.44}, {"dissociative attachment": "e⁻ + Ru(CNMe) → Ru + CNMe⁻ (as loosely held pieces)", "eV": {"ωB97M-V": 1.97, "PBE0-D3(BJ)": 2.25, "r²SCAN-D4": 2.28, "B2GP-PLYP-D3(BJ)": 2.17, "CCSD(T)": 1.92}, "agreement": "They agree on its sign, and span 0.36 eV (18% of ωB97M-V's).", "of_which_eV": {"zero-point": -0.28, "spin–orbit": 0.0}, "dissociation_energy_of_Ru(CNMe)⁻_into_these_in_ωB97M-V_eV": 2.62}, {"ion pair": "e⁻ + Ru(CNMe) → Ru⁺ + CNMe⁻ (as loosely held pieces) + e⁻", "eV": {"ωB97M-V": 8.85, "PBE0-D3(BJ)": 9.56, "r²SCAN-D4": 9.79, "B2GP-PLYP-D3(BJ)": 9.32, "CCSD(T)": 9.14}, "agreement": "They agree on its sign, and span 0.94 eV (11% of ωB97M-V's).", "of_which_eV": {"zero-point": -0.28, "spin–orbit": -0.15}}]}], "notes": ["In ωB97M-V the lowest dissociative ionisation here is e⁻ + Ru(CNMe) → Ru⁺ + CNMe + 2 e⁻, at 8.62 eV. It's the lowest in the other methods too.", "In ωB97M-V the lowest dissociative attachment here is e⁻ + Ru(CNMe) → Ru⁻ + CNMe, at 0.79 eV. It's the lowest in the other methods too."]}, "structures": [{"species": "Ru(CNMe)", "spin": "triplet", "⟨S²⟩_in_ωB97M-V": 2.01, "spins_relaxed": ["singlet", "triplet", "quintet"], "electronic_energies_of_other_low_spins_over_this_one_eV": {"singlet": {"ωB97M-V": 0.29, "PBE0-D3(BJ)": 0.34, "r²SCAN-D4": 0.36, "B2GP-PLYP-D3(BJ)": 0.33, "note": "This is a mixture of spins (⟨S²⟩ is 1.00 in ωB97M-V), so the pure singlet's gap may differ much. It's probably about twice as large."}}, "starts_relaxed": {"by the learned potential": 150, "by DFT": 15}, "in_ωB97X-D3(BJ)": {"parts": [{"part": "Ru", "count": 1, "Hirshfeld_charge_e": 0.09, "Hirshfeld_spin": 1.99}, {"part": "CNMe", "count": 1, "distances_Å": {"Ru–C": 1.837}, "Hirshfeld_charge_e": -0.09, "Hirshfeld_spin": 0.01}], "zero_point_energy_eV": 1.265, "harmonic_wavenumbers_cm⁻¹": "22i 18 315 316 418 1058 1148 1150 1467 1501 1501 2207 3053 3124 3125", "atoms_Å": "Ru 0.000 0.000 0.000; C 0.557 -0.613 1.639; N 0.913 -1.006 2.693; C 1.351 -1.503 3.943; H 0.515 -1.553 4.646; H 2.121 -0.851 4.363; H 1.769 -2.507 3.827"}}, {"species": "Ru(CNMe)⁺", "spin": "quartet", "⟨S²⟩_in_ωB97M-V": 3.76, "spins_relaxed": ["doublet", "quartet", "sextet"], "electronic_energies_of_other_low_spins_over_this_one_eV": {"doublet": {"ωB97M-V": 0.41, "PBE0-D3(BJ)": 0.5, "r²SCAN-D4": 0.49, "B2GP-PLYP-D3(BJ)": 0.54, "note": "This is a mixture of spins (⟨S²⟩ is 1.34 in ωB97M-V), so the pure doublet's gap may differ much."}}, "starts_relaxed": {"by the learned potential": 26, "by DFT": 6}, "in_ωB97X-D3(BJ)": {"parts": [{"part": "Ru", "count": 1, "Hirshfeld_charge_e": 0.72, "Hirshfeld_spin": 2.94}, {"part": "CNMe", "count": 1, "distances_Å": {"Ru–C": 1.991}, "Hirshfeld_charge_e": 0.28, "Hirshfeld_spin": 0.06}], "zero_point_energy_eV": 1.297, "harmonic_wavenumbers_cm⁻¹": "148 150 305 378 379 962 1150 1150 1457 1487 1487 2376 3098 3194 3194", "atoms_Å": "Ru 0.000 0.000 0.000; C 0.600 -0.660 1.780; N 0.945 -1.042 2.809; C 1.375 -1.517 4.091; H 0.515 -1.543 4.759; H 2.134 -0.838 4.478; H 1.790 -2.517 3.970"}}, {"species": "Ru(CNMe)⁻", "spin": "doublet", "⟨S²⟩_in_ωB97M-V": 0.84, "spins_relaxed": ["doublet", "quartet"], "electronic_energies_of_other_low_spins_over_this_one_eV": {"quartet": {"ωB97M-V": 0.55, "PBE0-D3(BJ)": 0.45, "r²SCAN-D4": 0.53, "B2GP-PLYP-D3(BJ)": 0.65}}, "starts_relaxed": {"by the learned potential": 28, "by DFT": 5}, "in_ωB97X-D3(BJ)": {"parts": [{"part": "Ru", "count": 1, "Hirshfeld_charge_e": -0.5, "Hirshfeld_spin": 1.09}, {"part": "CNMe", "count": 1, "distances_Å": {"Ru–C": 1.737}, "Hirshfeld_charge_e": -0.5, "Hirshfeld_spin": -0.09}], "zero_point_energy_eV": 1.259, "harmonic_wavenumbers_cm⁻¹": "74 145 375 470 605 1054 1123 1140 1431 1498 1503 1766 3001 3051 3066", "atoms_Å": "Ru 0.000 0.000 0.000; C 0.593 0.331 1.599; N 1.018 0.581 2.741; C 1.276 -0.486 3.689; H 0.674 -0.344 4.595; H 2.329 -0.478 3.996; H 1.047 -1.476 3.276"}}], "notes_on_the_results": {"doubts": ["ωB97M-V is 0.51 eV from CCSD(T) for the adiabatic electron affinity (and over 0.35 eV for 1 threshold), so the main value is unsure.", "CCSD(T) is unsure, since its triples move it by 0.64 eV for e⁻ + Ru(CNMe) → Ru⁺ + CNMe + 2 e⁻ (and over 0.6 eV for 1 more threshold).", "In the reference determinant of CCSD(T), Ru(CNMe)⁻ is a mixture of spins (⟨S²⟩ is 1.13, against 0.75 for a pure doublet), which makes CCSD(T) and B2GP-PLYP-D3(BJ) less sure.", "In ωB97M-V, Ru(CNMe)⁻ at the neutral's structure is a mixture of spins (⟨S²⟩ is 1.13, against 0.75 for a pure doublet), and no energy is corrected for that."]}, "run_times": ["search over shapes, conformers and spins, with the learned potential OrbMol-v2 (7 atoms): 68 s on 4 vCPUs (AMD EPYC).", "ωB97X-D3(BJ) relaxations of a neutral species, with its vibrations, and its single points in four functionals and with spin–orbit coupling, and its ions at that structure, its Hartree–Fock orbitals and its dipole in small fields, in PySCF, 3 runs (1 to 7 atoms): 98 to 2,250 s each on 4 vCPUs (AMD EPYC).", "CCSD(T) in a quadruple-zeta basis, in PySCF, 6 runs (7 atoms): 317 to 865 s each on 8 vCPUs (AMD EPYC, Intel Xeon).", "search over the ions' shapes, conformers and spins, with the learned potential OrbMol-v2, 2 runs (6 to 7 atoms): 18 to 39 s each on 4 vCPUs (AMD EPYC, Intel Xeon).", "ωB97X-D3(BJ) relaxations of a cation, with its vibrations, and its single points in four functionals and with spin–orbit coupling, in PySCF, 3 runs (1 to 7 atoms): 106 to 530 s each on 4 vCPUs (AMD EPYC, Intel Xeon).", "ωB97X-D3(BJ) relaxations of an anion, with its vibrations, and its single points in four functionals and with spin–orbit coupling, in PySCF, 3 runs (1 to 7 atoms): 84 to 1,279 s each on 4 vCPUs (AMD EPYC).", "CCSD(T) in a quadruple-zeta basis, in PySCF, 6 runs (1 to 6 atoms): 30 to 83 s each on 4 vCPUs (AMD EPYC, Intel Xeon)."]}